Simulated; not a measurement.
{"formula": "Ni2Pt6Sn", "space_group": "C2/m", "property": "altermagnetism and spin splitting", "method": {"name": "r²SCAN", "program": "dft", "known_error": "Its classing of a given order agreed with a second analysis for all 137 antiferromagnets in our tests, so it is as sure as the calculated order and structure."}, "notes": ["The values leave out spin–orbit coupling.", "The remaining notes are on the crystal's structure and ground state.", "r²SCAN can give a metal moments that are too large, or that the real one lacks, and can choose the wrong order."], "caution": "The crystal's structure or ground state is in some doubt; see the notes after the results.", "values": {"is_altermagnet": false, "largest_spin_moment_within_a_sphere_μB": 0.93}, "structure": {"cell": {"a": 8.633, "b": 3.941, "c": 8.22, "beta": 106.69}, "sites": [["Ni", "4i", 0.3221, 0, 0.761], ["Pt", "4i", 0.0047, 0, 0.3266], ["Pt", "4i", 0.3356, 0, 0.4488], ["Pt", "4i", 0.336, 0, 0.109], ["Sn", "2a", 0, 0, 0]], "relaxed_in": "r²SCAN", "starting_structure": "a calculated one from the Alexandria database"}, "ground_state": {"method": "r²SCAN", "program": "dft", "energy_above_hull_meV_per_atom": 52, "magnetic_order": "antiferromagnetic", "kind_of_order_is_decided_in_this_method": false}, "notes_on_the_results": {"notes": ["In the calculated order, spins are parallel out to 3.94 Å, and opposed in all of the Ni–Ni pairs at 4.23 Å and in none at 4.56 Å. The real crystal's pattern can be another.", "It isn't an altermagnet, since a translation takes one spin's atoms to the other's, which makes the two spins' bands the same at every k-point. None of the orders that were searched is one.", "The remaining notes are on the crystal's structure and ground state.", "The magnetic order is undecided, since the lowest states are too close to rank with confidence."]}}